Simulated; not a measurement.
{"material": "amorphous Hf₇₅Ti₂₅ oxide", "family": "amorphous high-κ oxides", "design": {"base": "Hf", "second": "Ti", "second_percent": 25, "third": null, "third_percent": 0, "fourth": null, "fourth_percent": 0, "nitrogen": 0}, "nominal_atomic_percent": {"Hf": 25.0, "O": 66.67, "Ti": 8.33}, "method": "One cell of this glass, which learned potentials quenched from the melt and DFT then relaxed. One cell's values scatter about the glass's. Springs kept the hot anions from pairing. So fast a quench leaves more disorder than a real glass has, and the composition may really crystallise or unmix. VASP then calculated the cells in r²SCAN+rVV10 at one k-point, without spin. A cell counts as relaxed if no force is over 0.15 eV/Å. A learned potential proposes how the ions follow a strain or a field, and directions in which it slides are pinned. That can leave one cell's modulus a fifth too high. The moduli are Voigt's averages, an upper bound. Neighbours are counted within 1.32 times the cation's usual distance to its three nearest anions, and their means are over the cations. The mean bond length averages each kind of bond's median. The formation energy is from the elements' crystals and molecules, whose runs had their own cutoff and k-meshes, with no correction. The electrons' responses are plain r²SCAN's. The spectrum is of independent electrons on a finer mesh, with the empty bands raised by HSE06's shift. Tauc's line is fitted where α is 30,000 to 200,000 per cm, and no gap is given where it ends well below the cells' lowest transitions. The index is at 633 nm, from ε∞ in a finite field, with that spectrum's dispersion.", "check_against_measurements": {"summary": "Against measurements on dense films and bulk glasses of oxides and oxynitrides, this method's mean error, and its root-mean-square error in a change, were: density 1% low and 5% (45 cases); Young's modulus 18% low and 21% (29 cases); index 1% high and 3% (34 cases); dielectric constant κ 3% low and 37% (76 cases); Tauc gap 13% low and 23% (31 cases, and 1 with no value). Over amorphous materials of all sorts, they were 1% high and 2% for 50 bond lengths, and 1% high and 13% for 53 coordination numbers. No formation energy or thermal conductivity was compared.", "properties": {"density": {"bar": "met", "least_change_taken_as_resolved": "12%"}, "Young's modulus": {"bar": "missed, with an error in a change of 21% (23% among films), against a bar of 11% and 64% for predicting no change", "least_change_taken_as_resolved": "26%"}, "refractive index": {"bar": "missed, with an error in a change of 4.1% among films, against a bar of 3.5% and 19% for predicting no change", "least_change_taken_as_resolved": "7%"}, "dielectric constant κ": {"bar": "missed, with an error in a change of 37% (45% among films), against a bar of 15% and 90% for predicting no change", "least_change_taken_as_resolved": "57%"}, "Tauc gap": {"bar": "missed, with an error in a change of 23%, against a bar of 9% and 39% for predicting no change", "least_change_taken_as_resolved": "26%"}, "mean bond length": {"bar": "missed, with an error in a change of 2.7% among films, against a bar of 2% and 22% for predicting no change", "least_change_taken_as_resolved": "4%"}, "mean coordination number": {"bar": "missed, with an error in a change of 13% (15% among films), against a bar of 10% and 69% for predicting no change", "least_change_taken_as_resolved": "17%"}}}, "atoms_in_the_cell": {"Hf": 25, "O": 66, "Ti": 8}, "density_g_per_cm3": 8.143, "youngs_modulus_gpa": 141.674, "mean_coordination": 6.303, "mean_bond_length_angstrom": 2.074, "formation_energy_ev_per_atom": -3.636, "static_dielectric_constant": 19.837, "refractive_index": 2.157, "tauc_gap_ev": 4.292, "bulk_modulus_gpa": 125.983, "shear_modulus_gpa": 53.968, "electronic_dielectric_constant": 4.486, "hse06_gap_between_levels_at_gamma_ev": 4.218, "failures": [], "structure_from_the_learned_potential": {"cubic_cell_side_angstrom": 10.665, "positions_angstrom": {"Hf": [[5.245, 4.207, 2.832], [2.925, 2.818, 0.498], [3.295, 4.068, 7.83], [6.892, 8.961, 7.969], [4.881, 6.863, 5.177], [0.833, 8.744, 9.736], [1.146, 1.419, 8.275], [5.307, 1.179, 8.363], [3.502, 9.41, 3.886], [3.871, 1.545, 5.257], [9.614, 6.221, 9.407], [0.628, 0.604, 4.754], [9.96, 5.639, 3.989], [9.833, 3.414, 6.678], [8.138, 4.008, 0.719], [7.659, 8.915, 4.462], [7.954, 6.147, 6.448], [0.028, 8.784, 2.798], [0.647, 4.995, 1.371], [0.657, 0.84, 1.287], [5.864, 6.187, 10.227], [8.804, 0.831, 9.522], [3.089, 9.605, 7.289], [10.168, 8.946, 6.858], [4.782, 0.545, 1.503]], "O": [[7.766, 5.557, 9.958], [2.659, 10.576, 5.404], [8.524, 7.614, 7.77], [0.956, 6.709, 10.619], [1.543, 8.328, 6.422], [0.454, 6.892, 2.764], [3.583, 7.408, 3.53], [6.1, 5.299, 6.183], [10.056, 4.57, 10.52], [3.381, 6.0, 6.44], [3.425, 1.084, 7.348], [1.212, 3.107, 6.877], [7.292, 0.664, 7.984], [9.269, 7.889, 10.635], [7.445, 9.706, 9.791], [0.209, 1.233, 10.071], [4.176, 6.838, 0.647], [10.167, 0.791, 2.968], [1.971, 10.246, 8.924], [9.552, 1.719, 5.418], [4.115, 8.629, 5.751], [9.072, 0.148, 0.828], [0.764, 4.345, 3.422], [4.245, 5.237, 9.278], [0.694, 9.419, 0.954], [7.877, 2.564, 2.239], [6.23, 4.662, 1.082], [8.948, 7.219, 4.985], [5.774, 1.334, 6.093], [8.816, 4.639, 5.253], [2.542, 2.75, 9.19], [1.83, 5.368, 8.467], [1.057, 2.902, 1.304], [5.711, 6.117, 3.381], [9.231, 5.051, 2.229], [5.847, 8.65, 3.691], [5.837, 3.172, 4.364], [5.224, 3.198, 7.956], [3.401, 4.631, 3.611], [4.47, 2.651, 1.79], [2.652, 0.884, 1.089], [1.62, 9.993, 3.264], [5.006, 9.813, 7.996], [2.017, 2.209, 4.398], [6.024, 7.366, 8.701], [10.006, 9.765, 8.713], [8.641, 8.842, 2.623], [3.751, 3.477, 5.918], [2.552, 4.828, 0.687], [4.441, 0.561, 3.591], [2.704, 7.854, 8.94], [4.819, 1.233, 10.249], [9.253, 5.086, 7.719], [0.563, 0.13, 6.736], [10.243, 9.421, 4.746], [7.684, 2.895, 6.647], [7.957, 2.458, 10.191], [6.617, 7.774, 5.985], [7.597, 0.322, 4.244], [9.801, 2.005, 8.077], [6.575, 7.698, 0.977], [0.823, 5.525, 5.646], [8.215, 9.791, 6.356], [6.703, 10.65, 1.663], [0.214, 7.377, 8.165], [4.154, 9.291, 1.835]], "Ti": [[2.779, 6.312, 9.989], [2.109, 4.086, 4.673], [1.672, 6.549, 6.963], [8.181, 0.868, 2.435], [7.813, 1.058, 6.004], [6.01, 3.433, 6.199], [7.971, 8.934, 0.717], [4.99, 7.623, 2.182]]}}, "structure_relaxed_by_dft": {"cubic_cell_side_angstrom": 10.637, "positions_angstrom": {"Hf": [[5.235, 4.19, 2.822], [2.95, 2.792, 0.468], [3.291, 4.082, 7.804], [6.872, 8.933, 7.933], [4.861, 6.84, 5.171], [0.82, 8.726, 9.724], [1.143, 1.421, 8.25], [5.296, 1.185, 8.348], [3.482, 9.378, 3.881], [3.863, 1.537, 5.245], [9.606, 6.194, 9.374], [0.625, 0.607, 4.744], [9.929, 5.626, 3.967], [9.806, 3.408, 6.649], [8.117, 4.0, 0.702], [7.65, 8.891, 4.448], [7.938, 6.138, 6.436], [0.024, 8.763, 2.783], [0.661, 4.957, 1.362], [0.657, 0.854, 1.295], [5.857, 6.166, 10.198], [8.791, 0.823, 9.494], [3.083, 9.58, 7.281], [10.14, 8.928, 6.831], [4.758, 0.54, 1.51]], "O": [[7.76, 5.547, 9.929], [2.65, 10.545, 5.396], [8.516, 7.596, 7.757], [0.961, 6.682, 10.597], [1.542, 8.307, 6.387], [0.451, 6.873, 2.749], [3.572, 7.376, 3.53], [6.082, 5.288, 6.168], [10.038, 4.539, 10.482], [3.368, 5.978, 6.433], [3.414, 1.079, 7.339], [1.208, 3.097, 6.813], [7.286, 0.669, 7.96], [9.27, 7.881, 10.591], [7.422, 9.681, 9.761], [0.208, 1.223, 10.046], [4.167, 6.826, 0.646], [10.124, 0.794, 2.966], [1.95, 10.217, 8.896], [9.523, 1.708, 5.407], [4.109, 8.604, 5.744], [9.052, 0.13, 0.83], [0.758, 4.321, 3.416], [4.235, 5.223, 9.256], [0.702, 9.395, 0.958], [7.832, 2.57, 2.245], [6.202, 4.646, 1.063], [8.935, 7.206, 4.978], [5.752, 1.321, 6.098], [8.783, 4.632, 5.234], [2.511, 2.759, 9.145], [1.811, 5.362, 8.449], [1.067, 2.888, 1.296], [5.707, 6.097, 3.384], [9.215, 5.017, 2.209], [5.827, 8.63, 3.68], [5.804, 3.141, 4.353], [5.214, 3.193, 7.941], [3.4, 4.611, 3.614], [4.455, 2.63, 1.814], [2.647, 0.871, 1.094], [1.607, 9.977, 3.259], [4.997, 9.793, 7.995], [2.02, 2.194, 4.369], [6.021, 7.321, 8.646], [9.971, 9.752, 8.687], [8.613, 8.809, 2.612], [3.753, 3.464, 5.911], [2.572, 4.798, 0.687], [4.429, 0.551, 3.579], [2.701, 7.841, 8.926], [4.753, 1.304, 10.23], [9.23, 5.071, 7.697], [0.561, 0.13, 6.714], [10.203, 9.402, 4.728], [7.659, 2.888, 6.62], [7.921, 2.442, 10.162], [6.607, 7.758, 5.963], [7.571, 0.323, 4.232], [9.778, 2.014, 8.057], [6.566, 7.664, 0.966], [0.805, 5.508, 5.63], [8.19, 9.755, 6.337], [6.682, 10.62, 1.645], [0.226, 7.371, 8.138], [4.13, 9.257, 1.829]], "Ti": [[2.777, 6.302, 9.98], [2.094, 4.063, 4.668], [1.651, 6.535, 6.946], [8.148, 0.871, 2.429], [7.785, 1.061, 5.995], [5.981, 3.435, 6.179], [7.955, 8.909, 0.707], [4.987, 7.605, 2.182]]}}, "run_times": ["melt and quench on the learned potential PET-MAD-S 1.6, 3 runs (99 atoms): 8,098 to 8,302 s each on 4 vCPUs (AMD EPYC).", "r²SCAN+rVV10 relaxation in VASP, 6 runs (99 to 102 atoms): 374 to 1,012 s each on 16 vCPUs (AMD EPYC, Intel Xeon).", "r²SCAN response to a field in VASP, 4 runs (99 to 102 atoms): 956 to 1,934 s each on 16 vCPUs (AMD EPYC, Intel Xeon).", "r²SCAN+rVV10 force constants in VASP, 4 runs (99 to 102 atoms): 740 to 2,496 s each on 16 vCPUs (AMD EPYC, Intel Xeon).", "r²SCAN+rVV10 elastic constants in VASP, 6 runs (99 to 102 atoms): 1,173 to 2,904 s each on 16 vCPUs (AMD EPYC, Intel Xeon).", "HSE06 levels in VASP, 4 runs (99 to 102 atoms): 217 to 335 s each on 16 vCPUs (AMD EPYC).", "r²SCAN optical spectrum in VASP, 4 runs (99 to 102 atoms): 541 to 1,222 s each on 16 vCPUs (AMD EPYC, Intel Xeon).", "melt and quench on the learned potential PET-MAD-S 1.6 (with VASP's single points, to correct its pressure), 3 runs (99 to 102 atoms): 5,601 to 9,402 s each on 4 vCPUs (AMD EPYC, Intel Xeon)."]}